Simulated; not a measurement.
{"formula": "SrCl2·2H2O", "space_group": "C2/c", "property": "surface energy and band edges", "of": {"face": "(0 0 1)", "termination": "H, with O at 0.53 Å and H at 1.13 Å beneath it as cut"}, "method": {"name": "r²SCAN+rVV10 on a slab, with HSE06 for the band edges that are marked so", "program": "dft", "known_error": "In our tests on ten faces, ionisation energies were on average 0.4 eV off in HSE06 and 0.8 in r²SCAN, and up to 1.1 and 1.7 too low (MgO), and seven faces' affinities 0.3 and 0.4 eV off on average, and up to 0.9 and 1.2; the surface energy is untested."}, "notes": ["Layers, chains or molecules can stay where the learned potential left them, with forces under the limit, so the outer atoms' moves are unsure.", "The cut isn't flat, but goes round some atoms.", "The cut breaks 5.4 Sr–Cl (2.96 Å) and 5.4 Sr–O (2.69 Å) bonds per nm², besides 5.4 H···Cl (2.29 Å) hydrogen bonds, for the two new faces together.", "The slab is bare and stoichiometric. A learned potential (PET-OMat) chose its cut and starting positions, from which r²SCAN+rVV10 relaxed it, with its middle held. A reconstruction may have been missed.", "The remaining notes are on the crystal's structure and ground state.", "The gap in r²SCAN+rVV10 is typically 20 to 30% too narrow, by our tests."], "structure": {"cell": {"a": 11.596, "b": 6.359, "c": 6.633, "beta": 106.23}, "sites": [["Sr", "4e", 0, 0.2391, 0.25], ["O", "8f", 0.1094, 0.0837, 0.9734], ["H", "8f", 0.1222, 0.1966, 0.8799], ["H", "8f", 0.1904, 0.0466, 0.057], ["Cl", "8f", 0.1477, 0.4068, 0.6564]], "relaxed_in": "r²SCAN+rVV10", "starting_structure": "a measured one, of the deuterated compound, from the Crystallography Open Database", "slab": {"atoms": 54, "thickness_A": 19.1, "surface_cell": {"a": 6.36, "b": 6.61, "gamma": 118.7}}}, "values": {"surface_energy_J_per_m2": 0.41, "ionisation_energy_eV": 7.44, "electron_affinity_eV": 1.54, "ionisation_energy_hse06_eV": 8.0, "electron_affinity_hse06_eV": 1.31, "gap_at_face_eV": 5.89, "tensile_surface_stress_averaged_over_directions_N_per_m": 0.3, "outer_atoms_move_out_from_slab_middle_A": {"H": -0.57}}, "ground_state": {"method": "r²SCAN+rVV10", "program": "dft", "energy_above_hull_meV_per_atom": 0, "magnetic_order": "none"}, "run_times": {"this_property": ["The learned potential PET-OMat, first guess at the structure, which DFT may not use (18 atoms): 9 s on 4 vCPUs (AMD EPYC).", "The learned potential PET-OMat, screening and relaxations of candidate slabs, 4 runs: from 3.6 min (at most 128 atoms, 1 face) to 10 min (at most 128 atoms, 14 faces) on 16 vCPUs, summing to 24 min.", "r²SCAN+rVV10 relaxation in a fixed cell, 5 runs (9 k-points, cell with vacuum): from 21 s (36 atoms, 6 steps) to 1.9 min (54 atoms, 16 steps) on 16 vCPUs (Intel Xeon), summing to 4.0 min.", "r²SCAN+rVV10 single point, 5 runs (16 k-points, cell with vacuum): from 19 s (36 atoms) to 35 s (54 atoms) on 16 vCPUs (Intel Xeon), summing to 2.4 min.", "r²SCAN+rVV10 single point, 5 runs: from 12 s (18 atoms, 4×4×4 k-mesh) to 28 s (36 atoms, 4 k-points, cell with vacuum) on 4 vCPUs (Intel Xeon), summing to 92 s.", "r²SCAN+rVV10 single point with band energies, 2 runs (54 atoms, 16 k-points, cell with vacuum): 34 s (bands at 16 k-points) and 46 s (bands at 20 k-points) on 16 vCPUs (Intel Xeon).", "r²SCAN+rVV10 single point with band energies, 2 runs (18 atoms, bands at 1 k-point): 9 s (3×3×3 k-mesh) and 10 s (36 k-points) on 4 vCPUs (Intel Xeon).", "HSE06 single point (18 atoms, 3×3×3 k-mesh): 9 s on 16 vCPUs (AMD EPYC).", "HSE06 single point, 2 runs (36 atoms, 4 k-points, cell with vacuum): 26 to 38 s each on 16 vCPUs (Intel Xeon).", "Together these used 8.9 vCPU-hours.", "These runs were for 3 cuts of its faces together."]}}